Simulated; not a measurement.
{"formula": "KNa2GaI4", "space_group": "P2/m", "property": "refractive index and optical absorption", "method": {"name": "r²SCAN+rVV10 by independent particles, moved to HSE06's gap, without excitons, local fields, phonons or spin–orbit coupling", "program": "dft", "known_error": "In our tests on 54 crystals with direct gaps over 1.2 eV, it missed the refractive index measured below the gap by 3% on average, while Abbe numbers were about a quarter too high, and absorption near the edge was often only half the measured."}, "notes": ["If p, d or f levels of I form a band edge, spin–orbit coupling mixes them, which can shrink the spread between polarisations.", "The onsets share the error of HSE06's gap. In our tests on 31 oxides and halides of Zn, Cd, Ga, In, Ge, Sn or Sb, HSE06's gap was nearly always narrower than the measured one, by 0.55 eV on average.", "Coordinates of k are in the reciprocal axes of the conventional cell.", "The remaining notes are on the crystal's structure and ground state.", "The gap of a halide in r²SCAN+rVV10 is typically 25 to 35% too narrow, by our tests."], "caution": "Some of these results are doubtful; see the notes after them.", "structure": {"cell": {"a": 8.036, "b": 4.639, "c": 8.142, "beta": 109.2}, "sites": [["K", "1a", 0, 0, 0], ["Na", "1f", 0, 0.5, 0.5], ["Na", "1g", 0.5, 0, 0.5], ["Ga", "1e", 0.5, 0.5, 0], ["I", "2m", 0.2531, 0, 0.7362], ["I", "2n", 0.264, 0.5, 0.2696]], "relaxed_in": "r²SCAN+rVV10", "starting_structure": "a calculated one from the Alexandria database"}, "values": {"refractive_index_at_long_wavelengths": 2.01, "electronic_permittivity": 4.02, "refractive_index_at_589_nm": 2.1, "refractive_index_at_589_nm_by_polarisation": {"at 6° from a": 2.08, "along b": 2.09, "nearly perpendicular to the ab plane": 2.12}, "birefringence_at_long_wavelengths": 0.034, "birefringence_at_589_nm": 0.043, "abbe_number": 15, "onset_of_direct_absorption_at_1_per_μm_eV": 3.76, "onset_above_band_gap_eV": 0.12, "onset_of_direct_absorption_at_10_per_μm_eV": 4.11, "direct_absorption_at_589_nm_per_μm": 0, "efficiency_of_an_ideal_solar_cell_0.5_μm_thick_by_direct_absorption_percent": 0.4}, "ground_state": {"method": "r²SCAN+rVV10", "program": "dft", "energy_above_hull_meV_per_atom": 61, "magnetic_order": "none"}, "notes_on_the_results": {"notes": ["Every transition is moved up by 0.38 eV, which makes the least direct gap 3.69 eV, as in HSE06. The band gap in HSE06 is 3.64 eV, and without phonons nothing is absorbed between the two.", "The transition across r²SCAN+rVV10's least direct gap, at the zone-boundary point k = (0, 0, 0.5), is allowed: its Kane energy 2|p|²/m is 1.85 eV, as a mean over polarisations.", "Some polarisation reaches 1 per μm at 3.70 eV, and at 4.06 eV all of them do, a spread of 0.36 eV. The first polarisation lies nearly perpendicular to the ab plane and the last along b, 90° apart.", "Up to 11 eV, the mean ε₂, smoothed by 0.1 eV, has peaks of 6.5 at 4.9 eV and 5.8 at 7.3 eV.", "Spin–orbit coupling, which is left out, narrows the least direct gap by 0.10 eV, and may move the onsets by as much."]}, "run_times": {"this_property": ["HSE06 single point with band energies (8 atoms, 16 k-points, bands at 4 k-points): 17 s on 16 vCPUs (Intel Xeon).", "r²SCAN+rVV10 single point with independent-particle optics (8 atoms, 54 k-points, 104 bands, k·p interpolation between the k-points): 61 s on 4 vCPUs (Intel Xeon).", "r²SCAN+rVV10 single point with independent-particle optics (8 atoms, 54 k-points, 1 k-point for the optics, 20 empty bands): 33 s on 4 vCPUs (Intel Xeon).", "Together these used 11 vCPU-minutes."]}}